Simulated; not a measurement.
{"property": "adsorption energy", "adsorbate": "HCOOH", "adsorbate_name": "formic acid", "adsorbate_formula": "CH2O2", "surface": "TiN(111), with a full layer of O in the places of the next N", "series": ["Adsorption of the carboxylic acids, RCOOH, on TiN(111), with a full layer of O in the places of the next N, changing the group R", "Adsorption of HCOOH on TiN(111), changing how the surface is ended"], "definition": "The energy of the slab with one adsorbate, less those of the relaxed clean slab and the free adsorbate, so that a negative one means binding. It has no zero-point, thermal or spin–orbit term.", "method": "Plane-wave PAW DFT, with a dipole correction and Gaussian smearing of 0.2 eV, extrapolated to none. r²SCAN+rVV10 relaxed the slabs at a cutoff of 570 eV with a shifted 2×2 mesh, and their energies are single points with a shifted 3×3 mesh. rev-vdW-DF2 and vdW-DF2 each relaxed the lowest structure and its references again, with no search of its own (so a looser form may be lower in it) and with the slab scaled to its own lattice, at 510 eV (570 for vdW-DF2). The free adsorbate is in a box, at Γ with 0.01 eV of smearing. The DFT code's cutoffs are the middle of a smooth edge, and its single points have its search for lower electronic states. The slab's runs have no spin.", "slab": "The slab was cut from the bulk crystal, with 7 atomic layers, of which 4 are Ti. The lowest 3 are held at the bulk's places. A held layer of O covers its back. Its cell has 48 Ti, 36 N and 24 O, and one adsorbate on one side, which is 1.08 per nm².", "search": "The learned potential PET-MAD with D3 and another learned potential proposed poses from 208 starts and 48 further moves. DFT took a few steps in 10 trials, and went on to relax 4. The search was for the whole molecule, and didn't look for its reactions, whose products may lie much lower. Starts were put in contact, so a barrier may lie between the gas and a structure here.", "known_errors": "This sort of face wasn't checked against measurements. On others r²SCAN+rVV10 mostly bound small adsorbates too strongly, with mean errors of 23% for atoms, radicals and CO on bare metals, 31% for other molecules there and 41% on bare conducting compounds. Against the RPA on its own structures, on Cu, Ru, Mo and TiN, r²SCAN+rVV10 bound molecules more strongly by 0.42 eV on average (44%, in 38 cases), and atoms and radicals by 0.45 eV (12%, in 17). rev-vdW-DF2 did so by 21% and 13%. In 70 random cases, two searches that were at least as thorough as this one differed by over 0.05 eV in five (by up to 1.2 eV, or about 50%), and in a sixth only one of them found a minimum with the molecule whole. So a lower structure is missed in a few per cent or more. In 25 cases, 1.3 to 2 times the area moved the energy by 0.02 eV on average (1%), and 0.19 at most. On ten metallic faces two more held layers moved CO's and O's energies by 0.06 eV on average (2%), and by 0.13 at most.", "notes": ["The full, ordered layer is an idealised ending."], "adsorption_energy_eV": {"r²SCAN+rVV10": -0.69, "rev-vdW-DF2": -0.58, "vdW-DF2": -1.12}, "agreement": "The 3 functionals agree on the sign. They span 0.54 eV, or 78% of r²SCAN+rVV10's value.", "lower_product_from_another_start": {"about": "So in r²SCAN+rVV10 the whole adsorbate is at best metastable. The barrier to this wasn't calculated and may be high, and other products may lie lower.", "binding": "It is split into CHO2 (bonded to the surface's Ti) and H (bonded to the surface's O). Within the adsorbate 1 O–H bond opened. Within the slab 3 Ti–N bonds opened.", "energy_from_the_same_zero_eV": {"r²SCAN+rVV10": -1.2, "rev-vdW-DF2": -1.04, "vdW-DF2": -1.71}}, "in_r²SCAN+rVV10": {"geometry": {"about": "A bond here is a distance within 0.4 Å of the sum of two covalent radii, or 0.3 Å with H.", "binding": "1 of its O is bonded to 1 Ti of the surface. It donates 1 hydrogen bond. Within the slab 3 Ti–N bonds opened.", "bonds_to_the_surface": {"adsorbate O (which had bonds to 1 C) to surface Ti (which had 3 N and 3 O among its neighbours)": {"ang": [2.0], "bond_index_ICOBI": [0.48]}}, "hydrogen_bonds_ang": [{"adsorbate O–H···O": 1.57}], "height_of_its_lowest_O_over_the_outermost_O_ang": 2.48, "its_most_changed_bonds_free_and_adsorbed_ang": {"C–O": [[1.343, 1.278], [1.197, 1.25]], "O–H": [[0.97, 1.026]], "C–H": [[1.098, 1.091]]}, "largest_move_in_the_slab_but_for_H_ang": {"Ti": 1.47}, "shortest_distance_to_its_periodic_images_ang": 8.1}, "parts_of_the_energy_eV": {"straining_the_slab": 1.48, "straining_the_adsorbate": 0.24, "joining_the_two_in_those_shapes": -2.41}, "rVV10's_term_within_the_whole_eV": -0.1, "bader_charges_e": {"net_on_the_adsorbate's_atoms": 0.06, "at_its_closest_bonds_before_and_after": {"adsorbate O (which had bonds to 1 C)": [-1.21, -1.24], "surface Ti (which had 3 N and 3 O among its neighbours)": [2.09, 2.2]}}, "dipole_of_the_free_adsorbate_debye": 1.55, "work_function_clean_and_covered_eV": [5.64, 3.76], "d_band_centre_of_the_clean_site_from_the_fermi_level_eV": {"Ti": 0.69}, "vibrations": {"about": "Harmonic and unscaled. The slab is fixed but for atoms bonded to the adsorbate (unless 6.5 or more times as heavy as their partner), so some modes are partly the slab's. The zero-point change is with all of it fixed. The adsorbed list has only modes with over 12% of their kinetic energy on the adsorbate. Modes against the surface are rough, and those under 100 cm⁻¹ aren't listed.", "free_per_cm": [3706, 3030, 1809, 1400, 1300, 1117, 1044, 693, 631], "adsorbed_per_cm": [3121, 2673, 1623, 1444, 1396, 1273, 1080, 1001, 696, 452, 427, 267, 211, 167, 112], "change_of_zero_point_energy_on_adsorption_eV": 0.04}, "structure": {"about": "In Å, from the slab's nearest atom, with z along the outward normal.", "cell_ang": [[10.347, 0.0, 0.0], [-5.174, 8.961, 0.0], [0.0, 0.0, 26.0]], "adsorbate": ["O -0.37 -0.64 2.45", "C 0.21 0.37 2.97", "O 0.75 1.30 2.35", "H -0.33 -0.57 1.43", "H 0.22 0.38 4.06"], "nearest_atoms_of_the_slab": ["O 0.00 0.00 0.00", "Ti 0.90 1.57 0.37", "O 0.03 -2.92 -0.18", "O -2.54 -1.43 -0.18", "O 2.66 1.57 -0.03", "O 0.04 3.09 -0.03", "Ti 0.94 -1.41 -1.23", "Ti -1.69 0.11 -1.23", "O 2.62 -1.43 -0.16", "O -2.55 1.56 -0.16", "Ti -1.68 -2.92 -1.03", "N 1.79 0.04 -2.38", "N 1.79 3.10 -2.38", "N -0.86 1.57 -2.38"]}}, "as_the_other_functionals_relaxed_it": {"rev-vdW-DF2": {"lattice_longer_by_percent": 0.1, "bond_from_its_O_to_Ti_ang": 2.02}, "vdW-DF2": {"lattice_longer_by_percent": 2.5, "bond_from_its_O_to_Ti_ang": 2.06}}, "orbital_levels_from_the_vacuum_eV": {"about": "An empty level within 1.2 eV of the vacuum is left out.", "r²SCAN+rVV10": {"free_adsorbate": {"highest_filled": -7.23}}}, "runs_below": "They are those on the slab with its adsorbate, and any that ran out of memory. The references' had like inputs, and are left out with their warnings. The first steps were stopped after six on purpose, which the DFT code can call a failure.", "run_times": ["relaxations with a learned potential, and not DFT (113 atoms): 46 s on one shared H100.", "search for poses with the learned potential PET-MAD-S 1.6.0 and D3 (113 atoms): 842 s on 16 vCPUs (Intel Xeon).", "r²SCAN+rVV10 first steps from several poses in the DFT code, 3 runs (113 atoms): 555 to 2,272 s each on 8 vCPUs (Intel Xeon).", "r²SCAN+rVV10 relaxation, 4 runs (113 atoms): 247 to 1,342 s each on 8 vCPUs (AMD EPYC, Intel Xeon).", "r²SCAN+rVV10 forces at displaced structures, for vibrations, in the DFT code (113 atoms): 1,661 s on 8 vCPUs (AMD EPYC).", "r²SCAN+rVV10 single point, 2 runs (113 atoms): 668 to 1,170 s each on 8 vCPUs (Intel Xeon).", "rev-vdW-DF2 relaxation, 2 runs (113 atoms): 112 to 258 s each on 8 vCPUs (AMD EPYC).", "rev-vdW-DF2 single point, 2 runs (113 atoms): 83 to 90 s each on 8 vCPUs (AMD EPYC).", "vdW-DF2 relaxation, 2 runs (113 atoms): 215 to 228 s each on 8 vCPUs (AMD EPYC).", "vdW-DF2 single point, 2 runs (113 atoms): 97 to 306 s each on 8 vCPUs (AMD EPYC, Intel Xeon)."]}